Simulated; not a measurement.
{"formula": "Ca2Pd4Zn3", "space_group": "Cmce", "property": "orbital make-up of the electronic states", "method": {"name": "r²SCAN, with Löwdin's projections of the states", "program": "our DFT code", "known_error": "In our tests on 61 crystals, our DFT code and VASP agreed within 0.05 eV on a centre and 1 point on a share nine times in ten, but another choice of orbitals often changes a share by 10 to 60% of itself, and typically moves a centre by 0.1 eV, or by 0.3 for an early metal's d and 0.7 for a metal's p."}, "notes": ["Our DFT code projects the states on free atoms' orbitals, made orthogonal by Löwdin's method, and our own script averages over energy, so counts and shares are approximate.", "A shell's centre is the mean energy of the middle 80% of its filled states, over all its element's atoms, and its marks are the means around their 10% and 90% points. Its count includes its share of the bonds, so a formally empty shell has one too.", "In our tests against measurement (in arXiv:1505.05245 and arXiv:2007.11150), r²SCAN put the d states of Zn and Cd 1.6 to 3.2 eV too high.", "Energies are from the Fermi level, and states are counted down to −12 eV, or −17 for Zn 3d. A shell may have gaps between its marks, so its centre is a mean and needn't be a level. Weight in a distant band can pull a mark far out, and the centre too.", "Densities of states are of both spins, and are converged to about 5%, except beside narrow peaks and in dips. Those at the Fermi level are averaged over about 0.1 eV, so beside a steep edge they take in its tail.", "The empty d shell of Ca is projected on for the shares, and not for the counts.", "The d shell of Ca is wide enough to take in part of the neighbours' states, so its weight at the Fermi level can be too high."], "caution": "Some of these results are doubtful; see the notes after them.", "structure": {"cell": {"a": 5.62, "b": 15.168, "c": 7.463}, "sites": [["Ca", "8f", 0, 0.1075, 0.4131], ["Pd", "8e", 0.25, 0.4367, 0.25], ["Pd", "8f", 0, 0.1766, 0.0189], ["Zn", "4a", 0, 0, 0], ["Zn", "8e", 0.25, 0.2693, 0.25]], "relaxed_in": "r²SCAN", "starting_structure": "a calculated one from the Open Quantum Materials Database"}, "values": {"filled_shells": {"Pd 4d": {"electrons_per_atom": 9.6, "centre_eV": -2.98, "lower_mark_eV": -4.4, "upper_mark_eV": -1.9}, "Zn 3d": {"electrons_per_atom": 10.0, "centre_eV": -7.23, "lower_mark_eV": -7.5, "upper_mark_eV": -6.8}}, "states_at_the_fermi_level_per_eV_per_atom": 0.31, "mean_states_per_eV_per_atom_in_ranges_from_the_fermi_level": {"−1.5 to 0 eV": 0.34, "−0.3 to 0 eV": 0.34, "0 to 0.3 eV": 0.27, "0 to 1.5 eV": 0.36}, "shares_at_the_fermi_level_percent": {"Ca 3d": 19, "Pd 4d": 17, "Zn 3d": 1, "the rest": 63}, "states_at_the_fermi_level_per_eV_per_atom_of_its_element": {"Ca 3d": 0.27, "Pd 4d": 0.12, "Zn 3d": 0.006}}, "ground_state": {"method": "r²SCAN", "program": "our DFT code", "energy_above_hull_meV_per_atom": 5, "magnetic_order": "none"}, "notes_on_the_results": {"notes": ["Within 1.5 eV of the Fermi level the density of states, per eV and atom and averaged over about 0.1 eV, is highest (0.51) at the lower end of that range. Within 1.5 eV of the Fermi level it is lowest (0.26) at −0.90 eV.", "The rest of the states lies in shells that aren't named, such as most elements' outer s, or in no orbital, as between the atoms. At the Fermi level it is so large that the named shells are a poor description. Most metals' empty p shells aren't projected on, so their neighbours' counts and shares take in part of that weight."]}, "run_times": {"this_property": ["Our DFT code, r²SCAN single point with density of states, 2 runs (18 atoms, 245 k-points, 1,521-point k-mesh for the density of states): 72 to 80 s each on 16 vCPUs (AMD EPYC).", "Of these, the runs added for the analysis of the shells (methods run: r²SCAN) used 21 vCPU-minutes.", "Of these, the runs added for the analysis of the Fermi level (methods run: r²SCAN) used 19 vCPU-minutes.", "A calculation may also rest on runs that weren't added for it."]}}